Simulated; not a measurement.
{"formula": "Ca2Al2Hf2O9", "space_group": "Pbcn", "property": "doping limits", "method": {"name": "r²SCAN supercells of the charged native defects, at one k-point, corrected for their size, and set against HSE06's band edges", "program": "VASP 6.6.1, with our DFT code for the band edges and the permittivity, and pydefect 0.10.1 for the correction", "known_error": "Where two crystals' limits differed by 0.75 eV or more, the one with the lower value had reached the higher measured carrier density in 26 of 26 p-type pairs, mostly against three oxides, and 36 of 47 n-type ones, and in wide gaps the limits can be too hopeful by 0.7 eV or more."}, "notes": ["A limit is the Fermi level at which the first of these native defects costs nothing, and says nothing of whether a dopant dissolves or is shallow.", "The remaining notes are on the crystal's structure and ground state.", "The gap in r²SCAN is typically 20 to 30% too narrow, by our tests."], "structure": {"cell": {"a": 9.074, "b": 5.53, "c": 14.904}, "sites": [["Ca", "8d", 0.0643, 0.1392, 0.1442], ["Al", "8d", 0.1586, 0.3073, 0.528], ["Hf", "8d", 0.1537, 0.3587, 0.8326], ["O", "4c", 0, 0.4816, 0.25], ["O", "8d", 0.0125, 0.2318, 0.9266], ["O", "8d", 0.1636, 0.3108, 0.4095], ["O", "8d", 0.1645, 0.0309, 0.7724], ["O", "8d", 0.2279, 0.4227, 0.0723]], "relaxed_in": "r²SCAN", "starting_structure": "a guess, made by putting other elements into another crystal's structure, and relaxing or resizing it with learned potentials"}, "values": {"host_band_gap_eV": 6.84, "p_type_limit_above_valence_band_eV": 1.47, "n_type_limit_below_conduction_band_eV": 1.04, "growth_for_these_limits": "the best for each doping"}, "ground_state": {"method": "r²SCAN", "program": "our DFT code", "energy_above_hull_meV_per_atom": 0, "magnetic_order": "none"}, "notes_on_the_results": {"notes": ["The limits are from vacancies of Ca, Al, Hf and O; interstitial Ca, Al, Hf and O; the antisites O on Ca, O on Al, O on Hf, Ca on O, Al on O, Al on Ca, Hf on O, Hf on Ca, Hf on Al, Ca on Al, Ca on Hf and Al on Hf. Of the sites of O, only three were calculated. Net charges are in brackets, with any spin. With its electrons paired, each is taken at its usual charges, or, if it has none, at growing charges of both signs, up to one that is too great for it, and beyond 4 only as far as its ions' full charges lead. Unpaired electrons are tried where one of those states has a level for them. A listed state needn't be the defect's stable one anywhere in the gap, and at a high charge may include carriers that the host traps beside it. The supercell has 120 atoms, and its images lie 10.6 Å apart. There, at one mean-value k-point, away from Γ, VASP relaxed 154 defect structures with PBEsol, and then, with r²SCAN, each defect's best at each charge that it held. A relaxation stops, often at its first step in the second functional, once it is predicted to gain under 4 meV more in the first or 8 meV in the second, and that gain is counted. One that runs out of steps may have up to 50 meV left. The size correction (after Kumagai and Oba) uses a static permittivity of 10.1 to 13.8 by axis.", "Aligned by the mean electrostatic potential, HSE06's valence-band top lies 0.75 eV below r²SCAN's, and its conduction-band bottom 0.37 eV above r²SCAN's, whose gap is 5.72 eV with the supercell's settings. These values leave out spin–orbit coupling, which hardly changes the ground state's gap. HSE06 can make a gap this wide too narrow, and both limits too hopeful. In our tests the limits were up to 0.7 eV too hopeful in main-group oxides and nitrides, and the gaps fell shortest in salts, while those of titanates and a tantalate were about right. The chemical potentials are bounded by the crystal's competing phases, calculated in our DFT code with r²SCAN at 0 K, and by O₂ at 1000 K and 1 bar, with free energies from CODATA and the NIST-JANAF tables. Any lower form of its own formula is ignored.", "p-type limit: 1.47 eV, counted from the valence-band top into the gap. With the Fermi level there, Hf on Ca (2+) costs nothing. This is in the growth that favours p-type doping most, with chemical potentials, counted from the elements at 0 K, of −5.47 eV for Ca, −6.71 eV for Al, −9.49 eV for Hf and −1.10 eV for O, in equilibrium with O₂ gas at 1000 K and 1 bar, solid CaHfO₃ from the Materials Project and solid CaAl₂O₄ from the Materials Project.", "In that growth, with the Fermi level at the valence-band top, the formation energies, in the order in which the donors would pin it, are −2.93 eV for Hf on Ca (2+), −2.21 eV for the O vacancy (2+), −2.99 eV for interstitial Al (3+), −0.94 eV for Hf on Al (+), −4.17 eV for Al on O (5+), −3.05 eV for interstitial Hf (4+), −2.89 eV for Ca on O (4+), −3.67 eV for Hf on O (6+), −0.81 eV for interstitial Ca (2+), −0.87 eV for Hf on O (5+, spin 1/2), −0.66 eV for Al on O (4+, spin 1/2), 0.94 eV for interstitial Hf (3+, spin 1/2), 1.22 eV for Ca on O (3+, spin 1/2), 0.60 eV for Al on Ca (+), 2.73 eV for Hf on O (4+), 2.68 eV for Al on O (3+), 2.43 eV for interstitial Al (2+, spin 1/2), 6.07 eV for Hf on O (3+, spin 1/2), 2.28 eV for the O vacancy (+, spin 1/2), 4.75 eV for O on Al (2+, spin 1/2), 2.43 eV for Hf on Ca (+, spin 1/2), 5.00 eV for Ca on O (2+), 6.58 eV for Al on O (2+, spin 1/2), 4.51 eV for interstitial Ca (+, spin 1/2), 10.37 eV for Hf on O (2+), 5.63 eV for O on Ca (+, spin 1/2), 5.69 eV for O on Al (+, spin 1), 6.98 eV for O on Hf (+, spin 1/2), 10.23 eV for Ca on O (+, spin 1/2), 11.18 eV for Al on O (+) and 15.19 eV for Hf on O (+, spin 1/2). Hf on Ca (2+) has 7 O at 2.06 to 2.29 Å, where Ca had 7 O at 2.32 to 2.60 Å.", "n-type limit: 1.04 eV, counted from the conduction-band bottom into the gap. With the Fermi level there, the Ca vacancy (2−) and Ca on Hf (2−) cost nothing. This is in the growth that favours n-type doping most, with chemical potentials, counted from the elements at 0 K, of −1.61 eV for Ca, −0.36 eV for Al, −0.81 eV for Hf and −5.30 eV for O, in equilibrium with solid HfAl₂ from the Materials Project and solid HfO₂ from the Materials Project.", "In that growth, with the Fermi level at the conduction-band bottom, the formation energies, in the order in which the acceptors would pin it, are −2.09 eV for the Ca vacancy (2−), −2.09 eV for Ca on Hf (2−), −0.72 eV for Al on Hf (−), −1.35 eV for interstitial O (2−), −2.66 eV for O on Ca (4−), −1.87 eV for the Hf vacancy (4−), −1.06 eV for the Al vacancy (3−), −0.86 eV for O on Hf (6−), 0.05 eV for O on Al (5−), 1.02 eV for O on Ca (3−, spin 1/2), 1.84 eV for O on Hf (5−, spin 1/2), 2.93 eV for O on Al (4−, spin 1/2), 2.40 eV for the Hf vacancy (3−, spin 1/2), 0.85 eV for Ca on Al (−), 4.03 eV for O on Hf (4−), 3.25 eV for Al on O (3−), 3.18 eV for the Al vacancy (2−, spin 1/2), 6.39 eV for Ca on O (4−), 6.47 eV for Hf on O (4−), 4.96 eV for O on Al (3−), 5.52 eV for Ca on O (3−, spin 1/2), 3.95 eV for Al on O (2−, spin 1/2), 6.39 eV for Hf on O (3−, spin 1/2), 4.41 eV for O on Ca (2−), 8.02 eV for O on Hf (3−, spin 1/2), 2.76 eV for interstitial O (−, spin 1/2), 5.89 eV for Ca on O (2−), 3.25 eV for Ca on Hf (−, spin 1/2), 6.70 eV for Hf on O (2−), 3.36 eV for the Ca vacancy (−, spin 1/2), 8.61 eV for O on Al (2−, spin 1/2), 4.86 eV for Al on O (−), 11.82 eV for O on Hf (2−), 6.54 eV for Ca on O (−, spin 1/2), 7.44 eV for Hf on O (−, spin 1/2), 9.25 eV for O on Ca (−, spin 1/2), 12.77 eV for O on Al (−) and 16.34 eV for O on Hf (−, spin 1/2). Where a defect costs more at a greater charge, by these energies it never takes that charge with the Fermi level in the gap. For a lower form of O on Al (5−) there is only a rough estimate from PBEsol, by which it would pin the Fermi level later. Around the Ca vacancy (2−), its 7 nearest O (at first 2.32 to 2.60 Å away) move by 0.1 to 0.3 Å outwards.", "O on Ca (2+), O on Al (3+), O on Hf (2+) and Al on Ca (2+) are left out, since each doesn't hold that charge here, and takes electrons from the valence band or from distant atoms. Whether a defect holds a charge was tested only in PBEsol or r²SCAN, so a state that is left out might be held with the Fermi level between r²SCAN's band edge and HSE06's. One of the runs for each of Hf on O (4+), O on Ca (4−) and O on Hf (4−) gave no usable energy, so a cheaper form may have been missed. A hole or an electron in a wide orbital that is made of a band's own states is taken to move with that band's edge from r²SCAN to HSE06. The formation energies above include that change, which is 0.75 eV for Ca on O (4−)."]}, "run_times": {"this_property": ["Our DFT code, HSE06 single point with band energies (60 atoms, 8 k-points, bands at 2 k-points): 2.5 min on 32 vCPUs (AMD EPYC).", "Our DFT code, r²SCAN single point with band energies (60 atoms, 30 k-points, bands at 4 k-points): 24 s on 16 vCPUs (Intel Xeon).", "Our DFT code, r²SCAN DFPT Γ-point phonons, permittivity and Born charges with their ground state (60 atoms, 12 k-points, further k-points of its own for the field's response): 6.5 min on 16 vCPUs (Intel Xeon).", "pydefect, finite-size charge corrections, 224 runs: 2 to 4 s each on 4 vCPUs, summing to 9.5 min.", "Its runs, timed or not, include those on the perfect crystal, and any on an element, but not those behind its hull of competing phases."]}}